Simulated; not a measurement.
{"formula": "BaCdPH", "space_group": "R-3m", "property": "relaxed structure and formation energy", "method": {"name": "r²SCAN", "program": "dft", "known_error": "On compounds other than oxides and halides in our tests, it missed measured formation enthalpies by 0.06 eV per atom and volumes by 1.6% on average. Its competing phases and elements may have used any of our builds. Put on one zero, their energies agreed within 0.13 meV per atom in nine of ten, but about one magnetic run in fifty ended in another state."}, "notes": ["A learned potential took the relaxation's first steps, and DFT finished it. No distortion of lower symmetry was looked for, except any that an order of spins or orbitals brings, so the crystal may be unstable against one.", "The hull is built from a list of measured and predicted phases of these elements, in the same method. Most of those were relaxed by a learned potential and then loosely by DFT, which in a few left the potential's cell as it was.", "The formation energy leaves out zero-point energy, which matters with so much hydrogen.", "A label such as Ba1 counts that element's sites, in the structure's order.", "The formation energy is relative to bcc Ba, hcp Cd, black P (measured enthalpies usually start from red P or else from white P, which lies higher) and H₂ molecules.", "Our list of phases has no other structure of this formula, so none was compared."], "structure": {"cell": {"a": 4.455, "c": 32.524}, "sites": [["Ba", "3a", 0, 0, 0], ["Ba", "3b", 0, 0, 0.5], ["Cd", "6c", 0, 0, 0.2504], ["P", "6c", 0, 0, 0.1034], ["H", "6c", 0, 0, 0.3096]], "relaxed_in": "r²SCAN", "before_relaxation": {"source": "a calculated one from the Alexandria database", "space_group": "R-3m", "cell": {"a": 4.479, "c": 32.632}, "sites": [["Ba", "3a", 0, 0, 0], ["Ba", "3b", 0, 0, 0.5], ["Cd", "6c", 0, 0, 0.2504], ["P", "6c", 0, 0, 0.1036], ["H", "6c", 0, 0, 0.31]]}}, "values": {"formation_energy_eV_per_atom": -0.759, "energy_above_hull_meV_per_atom": 0, "cohesive_energy_eV_per_atom": 2.97, "band_gap_eV": 1.05, "gap_is_direct": false, "least_direct_gap_eV": 1.48, "density_g_per_cm3": 5.02, "volume_Å3_per_atom": 23.3, "magnetic_order": "none", "dimensions_of_bonding": 3, "is_polar": false, "nearest_neighbours_Å": {"Cd–H": 1.93, "Cd–P": 2.66, "Ba–H": 2.69, "Ba–P": 3.29}, "neighbours": {"Ba1": "6 H at 2.69 Å and 2 P at 3.36 Å (P–Ba–P 180°) [BaH₆P₂ cube]", "Ba2": "6 P at 3.29 Å [BaP₆ octahedron, angles 85 to 95°]", "Cd": "1 H at 1.93 Å and 3 P at 2.66 Å [CdHP₃ tetrahedron, angles 105 to 114°]", "P": "3 Cd at 2.66 Å and 4 Ba (3 at 3.29 and 1 at 3.36 Å)", "H": "1 Cd at 1.93 Å and 3 Ba at 2.69 Å"}, "shortest_distances_of_other_pairs_Å": {"Ba–Cd": 3.73}, "lowest_mixture_of_other_formulas": [{"formula": "BaCd2P2", "space_group": "P-3m1", "share_of_atoms": 0.625, "formation_energy_eV_per_atom": -0.757, "structure_is_from": "the Materials Project"}, {"formula": "BaH2", "space_group": "Pnma", "share_of_atoms": 0.375, "formation_energy_eV_per_atom": -0.637, "structure_is_from": "the Materials Project"}], "energy_above_that_mixture_meV_per_atom": -47}, "notes_on_the_results": {"notes": ["Through its 2 P and 6 H, Ba1 shares edges with 6 Ba and 6 Cd, and corners with 6 Ba. Through its 6 P, Ba2 shares edges with 6 Ba and 6 Cd, and corners with 6 Ba (Ba–P–Ba 129°) and 6 Cd. Through its 3 P and 1 H, Cd shares edges with 6 Ba, and corners with 3 Ba and 6 Cd (Cd–P–Cd 114°).", "The relaxed crystal is itself among the listed phases, one from Alexandria.", "No moments survive from a start with parallel spins.", "The band gap is indirect, from Γ to the zone-boundary point k = (0, 0.5, 1). The least direct gap lies at the zone-boundary point k = (0, 0.5, 1). Here k is in the reciprocal axes of the conventional cell.", "At its size, the gap in r²SCAN is typically 20 to 40% too narrow, by our tests, and can be under half the real one."]}, "run_times": {"relaxation_and_ground_state": ["The learned potential PET-MAD, first guess at the structure, which DFT may not use (8 atoms): 19 s on 4 vCPUs (AMD EPYC).", "r²SCAN single point, 2 runs (8 atoms): 8 s (50 k-points, spin-polarised) and 14 s (338 k-points) on 4 vCPUs (Intel Xeon).", "r²SCAN relaxation (8 atoms, 50 k-points, 5 steps): 16 s on 4 vCPUs (Intel Xeon).", "r²SCAN single point with band energies, 2 runs (8 atoms, 50 k-points): 9 s (bands at 13 k-points) and 14 s (bands at 49 k-points) on 4 vCPUs (Intel Xeon).", "Together these used 5.3 vCPU-minutes."]}}